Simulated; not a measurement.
{"formula": "K2FeTeO6", "space_group": "R-3m", "property": "magnetic ground state among collinear orders", "method": {"name": "r²SCAN+U (U = 2.5 eV on Fe)", "program": "dft", "known_error": "On oxides and halides with a U in our tests, it told rightly whether a magnet has a net moment or is an antiferromagnet in 158 of 184, missed measured ordered moments by 0.3 μB on average, and gave an order to 10 of 11 that really have none. Its competing phases and elements may have used any of our builds. Put on one zero, their energies agreed within 0.13 meV per atom in nine of ten, but about one magnetic run in fifty ended in another state."}, "notes": ["The moments are spins alone, and a site's is that within a sphere whose radius is about 0.4 of its atom's shortest bond.", "A label such as O1 counts that element's sites, in the structure's order.", "The values with spin–orbit coupling rest on a further run, with no atom moved and the spins started along c. All the others leave it out."], "caution": "Some of these results are doubtful; see the notes after them.", "structure": {"cell": {"a": 5.712, "c": 28.397}, "sites": [["K", "6c", 0, 0, 0.1262], ["K", "6c", 0, 0, 0.2802], ["Fe", "6c", 0, 0, 0.4017], ["Te", "3a", 0, 0, 0], ["Te", "3b", 0, 0, 0.5], ["O", "18h", 0.1481, 0.8519, 0.4567], ["O", "18h", 0.1595, 0.8405, 0.0392]], "relaxed_in": "r²SCAN+U (U = 2.5 eV on Fe)", "starting_structure": "a calculated one from the Open Quantum Materials Database"}, "values": {"magnetic_order": "antiferromagnetic", "kind_of_order_is_decided_in_this_method": true, "net_moment_μB_per_formula_unit": 0.0, "site_moments_μB": {"Fe": [3.74, -3.74], "O1": [0.16, -0.16], "O2": [0.08, -0.08]}, "with_spin_orbit": {"sizes_of_spin_moments_μB": {"Fe": 3.74, "O": 0.12}}, "without_it_on_the_same_k_points": {"sizes_of_spin_moments_μB": {"Fe": 3.74, "O": 0.12}}, "list_of_orders": [{"order": "the ground state's order (spins opposed in all of the Fe–Fe pairs at 5.11 Å and none at 5.55 Å)", "energy_meV_per_magnetic_atom": -25}, {"order": "spins opposed in 2/3 of the Fe–Fe pairs at 5.11 Å and none at 5.55 Å", "energy_meV_per_magnetic_atom": -9.2}, {"order": "parallel spins", "energy_meV_per_magnetic_atom": 0}, {"order": "spins opposed in 1/3 of the Fe–Fe pairs at 5.11 Å and none at 5.55 Å", "energy_meV_per_magnetic_atom": 0.9}]}, "ground_state": {"method": "r²SCAN+U", "program": "dft", "energy_above_hull_meV_per_atom": 93}, "notes_on_the_results": {"notes": ["By their coarse meshes of k-points, the list's energies can be several meV off.", "Spins are opposed in all of the Fe–Fe pairs at 5.10 Å and in none at 5.58 Å. The spins form (001) layers 3.9 to 5.6 Å apart, two up and two down.", "This is the lowest state found from 11 collinear starts. The list's distances and energies, per Fe, are from rougher runs with fewer k-points, on the structure relaxed from parallel spins. With the two compared states relaxed and with the full k-points, this state lies 25 meV per Fe below parallel spins. The list leaves out further states, from +14.4 up.", "The electrons with a U may settle in several states, and this is the lowest that a search found in this cell.", "The crystal comes out as a metal with its U, which suits insulators: a U favours moments, and an order of charges or orbitals that would open a gap can be missed."]}}